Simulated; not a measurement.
{"formula": "InP", "space_group": "P6_3mc", "property": "surface energy and band edges", "of": {"face": "(2 1 -3 0)", "termination": "InP, with InP at 0.45 Å beneath it as cut"}, "method": {"name": "r²SCAN+rVV10 on a slab, with HSE06 for the band edges that are marked so", "program": "dft", "known_error": "In our tests on ten faces, ionisation energies were on average 0.4 eV off in HSE06 and 0.8 in r²SCAN, and up to 1.1 and 1.7 too low (MgO), and seven faces' affinities 0.3 and 0.4 eV off on average, and up to 0.9 and 1.2; the surface energy is untested."}, "notes": ["The cut breaks 8.0 In–P (2.55 Å) bonds per nm², for the two new faces together.", "The slab is bare and stoichiometric. A learned potential (PET-OMat) chose its cut and starting positions, from which r²SCAN+rVV10 relaxed it, with its middle held. A reconstruction may have been missed.", "The remaining notes are on the crystal's structure and ground state.", "The gap in r²SCAN+rVV10 is typically 20 to 30% too narrow, by our tests."], "values": {"surface_energy_J_per_m2": 0.78, "ionisation_energy_eV": 5.33, "electron_affinity_eV": 4.2, "ionisation_energy_hse06_eV": 5.51, "electron_affinity_hse06_eV": 4.02, "gap_at_face_eV": 1.13, "tensile_surface_stress_averaged_over_directions_N_per_m": 0.3, "outer_atoms_move_out_from_slab_middle_A": {"In": -0.52, "P": 0.2}}, "measured": ["Measured on InP (F-43m): electron affinity 4.35 eV.", "Measured on InP (zincblende, F-43m): electron affinity 4.5 eV (298 K).", "Measured on InP (F-43m): ionisation energy 5.7 eV (photoemission threshold).", "Measured on InP (F-43m): surface energy 0.86 J/m² (single crystal, (110) face, indentation bend fracture)."], "structure": {"cell": {"a": 4.155, "c": 6.82}, "sites": [["In", "2b", "1/3", "2/3", 0], ["P", "2b", "1/3", "2/3", 0.3745]], "relaxed_in": "r²SCAN+rVV10", "starting_structure": "a calculated one from the Open Quantum Materials Database", "slab": {"atoms": 48, "thickness_A": 16.3, "surface_cell": {"a": 6.82, "b": 10.99, "gamma": 90.0}}}, "ground_state": {"method": "r²SCAN+rVV10", "program": "dft", "energy_above_hull_meV_per_atom": 0, "magnetic_order": "none"}, "run_times": {"this_property": ["The learned potential PET-OMat, first guess at the structure, which DFT may not use (4 atoms): 14 s on 4 vCPUs (AMD EPYC).", "The learned potential PET-OMat, screening and relaxations of candidate slabs, 3 runs (at most 128 atoms): from 29 s (1 face) to 96 s (12 faces) on 16 vCPUs, summing to 2.9 min.", "r²SCAN+rVV10 relaxation in a fixed cell, 6 runs (cell with vacuum, 4 steps): from 10 s (16 atoms, 12 k-points) to 31 s (48 atoms, 6 k-points) on 16 vCPUs (AMD EPYC), summing to 2.1 min.", "r²SCAN+rVV10 single point, 9 runs: from 5 s (4 atoms, 105 k-points) to 35 s (28 atoms, 9 k-points, cell with vacuum) on 4 vCPUs (AMD EPYC), summing to 2.7 min.", "r²SCAN+rVV10 single point, 3 runs (cell with vacuum): from 15 s (32 atoms, 6 k-points) to 19 s (48 atoms, 6 k-points) on 16 vCPUs (AMD EPYC), summing to 50 s.", "r²SCAN+rVV10 single point with band energies, 3 runs (cell with vacuum): from 36 s (40 atoms, 9 k-points, bands at 16 k-points) to 44 s (48 atoms, 6 k-points, bands at 14 k-points) on 16 vCPUs (AMD EPYC), summing to 2.0 min.", "r²SCAN+rVV10 single point with band energies, 2 runs (4 atoms, bands at 1 k-point): 5 s (196 k-points) and 5 s (75 k-points) on 4 vCPUs (AMD EPYC).", "HSE06 single point (4 atoms, 196 k-points): 7 s on 16 vCPUs (AMD EPYC).", "HSE06 single point, 3 runs (cell with vacuum): from 91 s (16 atoms, 6 k-points) to 7.9 min (32 atoms, 4 k-points) on 16 vCPUs (AMD EPYC), summing to 13 min.", "Together these used 5.8 vCPU-hours.", "These runs were for 3 cuts of its faces together."]}}